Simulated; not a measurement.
{"formula": "BaLaCuS3", "space_group": "Cmcm", "property": "band gap", "method": {"name": "HSE06, without phonons or spin–orbit coupling, but for the values that name the coupling", "program": "dft", "known_error": "In our tests on 80 compounds of Cu or Ag, HSE06 missed the measured gap by 0.35 eV on average, and was usually too narrow."}, "notes": ["Coordinates of k are in the reciprocal axes of the conventional cell."], "caution": "The crystal's structure or ground state is in some doubt; see the notes after the results.", "structure": {"cell": {"a": 4.13, "b": 13.39, "c": 10.76}, "sites": [["Ba", "4c", 0, 0.2563, 0.25], ["La", "4a", 0, 0, 0], ["Cu", "4c", 0, 0.5333, 0.25], ["S", "4c", 0, 0.9338, 0.25], ["S", "8f", 0, 0.3631, 0.5758]], "relaxed_in": "r²SCAN+rVV10", "starting_structure": "a calculated one from the Alexandria database"}, "values": {"band_gap_eV": 2.25, "gap_type": "indirect", "valence_top_at": "Γ", "conduction_bottom_at": "zone-boundary point k = (0, 1, 0)", "least_direct_gap_eV": 2.49, "least_direct_gap_at": "zone-boundary point k = (0, 1, 0)", "band_gap_with_spin_orbit_eV": 2.24}, "ground_state": {"method": "r²SCAN+rVV10", "program": "dft", "energy_above_hull_meV_per_atom": 19, "band_gap_eV": 1.55, "magnetic_order": "none"}, "notes_on_the_results": {"notes": ["The gap with spin–orbit coupling is HSE06's, less the 0.01 eV that the coupling takes from the gap in r²SCAN on this structure.", "The remaining notes are on the crystal's structure and ground state.", "The crystal lies 19 meV per atom above another structure of this formula, one from the Materials Project in space group Pnma."]}, "run_times": {"this_property": ["HSE06 single point with band energies (12 atoms, 48 k-points, bands at 1 k-point): 18 s on 16 vCPUs (AMD EPYC).", "r²SCAN single point, 2 runs (12 atoms): 9 s (48 k-points) and 19 s (144 k-points) on 4 vCPUs.", "r²SCAN single point with band energies, 2 runs (12 atoms, 48 k-points): 11 s (bands at 8 k-points) and 13 s (bands at 52 k-points) on 4 vCPUs.", "r²SCAN+SOC single point with band energies (12 atoms, 48 k-points, with a search for the band edges over many further k-points): 18 s on 16 vCPUs (AMD EPYC).", "Together these used 13 vCPU-minutes.", "Of these, the runs added for a study of the band edges with spin–orbit coupling (methods run: r²SCAN, r²SCAN+SOC) used 8.3 vCPU-minutes.", "A calculation may also rest on runs that weren't added for it."]}}